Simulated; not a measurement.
{"compound": "Ti(C15H27NSi)(C4H6)", "formula": "C19H33NSiTi", "g_per_mol": 351.4, "ligands_with_charges_guessed_from_their_bond_lengths": {"C15H27NSi": "Cc1c(C)c(C)[c-]([Si](C)(C)[N-]C(C)(C)C)c1C, bound by 5 C and 1 N", "C4H6": "C=CC=C, bound by 4 C"}, "crystal": "The start is a measured structure (at 223 K, Dahlmann et al., 2000, doi:10.1039/b000570n; COD 7009388). Some of its sites were disordered, and only one of each was kept. As it's used here, it's in P2_12_12_1 and is made of molecules, with 4 C19H33NSiTi in a primitive cell.", "method": "Plane-wave PAW DFT in VASP 6.6.1, at 520 eV, without spin–orbit coupling. rev-vdW-DF2 relaxed the crystal, with its cell and in its starting symmetry unless a mode at Γ proved clearly unstable, and the free molecule. r²SCAN-D4, r²SCAN+rVV10 and, in all but the dearest crystals, PBE0-D4 are single points on those structures. The compound is taken to stay this crystal and to evaporate whole: melting, other crystal forms, the loss of a ligand and decomposition weren't calculated, so a value doesn't show that it can be sublimed. Each molecule is in a cube that keeps it over 9 Å from its images, with a dipole correction. The crystal's k-mesh is 2×2×1 for its energies, in a primitive cell of 10.3×12.3×15.2 Å, and repeats over at least 10.5 Å for its relaxation. PBE0's exact exchange is cut off at 7 Å in both phases. No larger or smaller molecule was tried in the vapour. Its vibrations weren't calculated, so it has no vapour pressure, and the crystal's stability is untested.", "known_errors": ["In a check against measurements, rev-vdW-DF2 met our marks for enthalpies and temperatures, but missed our mark for changes between like compounds. They're mostly halides, carbonyls, cyclopentadienyls and β-diketonates, with no amide or alkoxide. Some vibrations, single points and gases' shapes were redone after its first scores.", "On 69 measured crystals the enthalpy's mean error was 13% in rev-vdW-DF2, 13% in r²SCAN-D4, 19% in r²SCAN+rVV10 and 11% in PBE0-D4, with biases of +8%, +3%, +17% and +3%. Part of that is the measurements', as two of one compound differ by 13% on average, in the 39 that have several. In rev-vdW-DF2 the change between 92 like pairs was off by 14 kJ/mol (81% of its mean size), with the right sign in 40 of the 53 changes of 10 kJ/mol or more.", "On 29, the kelvins at which a measured pressure is reached were off by 8%, 12%, 8% and 12%, in that order of methods, and the pressures by a mean 1.0, 1.6, 1.0 and 1.7 powers of ten. For the 16 metal-organics, hypothetical packings included, log10 of the calculated pressure over the measured one averaged +1.2, +1.9, +0.1 and +2.4, and 9 M(acac)3's entropies of sublimation were 12 to 20% too high, which r²SCAN+rVV10's high enthalpies offset.", "Hypothetical packings were off by 24% in 25 enthalpies and 15% in 6 temperatures, in rev-vdW-DF2. The worst temperature, ZrBr4's, was off by -44%.", "A second DFT program, our DFT code, repeated 44 early crystals' static energies on the same structures. It differed by a mean 1.5% in r²SCAN+rVV10, but was always lower in rev-vdW-DF2: by 4 to 7% for compounds with carbon, and by up to 18% for halides.", "In small crystals, 680 eV (six tested) or finer grids (five) moved the static energies by 0.6% at most. Another 3 Å on the least vacuum and the mesh's least repeat (eleven) moved them by up to 0.3%, or 2% in SbI3. A larger cell for the vibrations moved six crystals' entropies by up to 1.6%, and their lowest optical modes by up to 7%, but in 39 whose first cell had forces of over 0.04 eV/Å it moved the entropy by up to 6%, and in 17 of those a low mode by 10 to 58%. ", "For a random 30 early molecules of over 35 atoms, a longer search of the gas's shapes, from another seed, gained at most 0.6 kJ/mol (0.3% of the static energy). "], "spin": {"net_unpaired_electrons": "0", "about": "The lowest that was found in r²SCAN, for the molecule in its starting shape. It's held in both phases, with the crystal's molecules parallel.", "others_in_kJ_per_mol_above_it": {"2": 174}}, "sublimation": [{"change": "Ti(C15H27NSi)(C4H6), crystal → Ti(C15H27NSi)(C4H6), gas", "static_energy_kJ_per_mol": {"rev-vdW-DF2": 126.3, "r²SCAN-D4": 110.5, "r²SCAN+rVV10": 129.7, "PBE0-D4": 104.4, "range": "25.3 kJ/mol, 21% of their mean size"}, "enthalpy_at_298_K_kJ_per_mol_guessed_as_2RT_less": {"rev-vdW-DF2": 121.3, "r²SCAN-D4": 105.5, "r²SCAN+rVV10": 124.7, "PBE0-D4": 99.4, "range": "25.3 kJ/mol, 22% of their mean size"}}], "parts_of_the_first_static_energy_kJ_per_mol": {"parting_the_rigid_molecules_in_rev-vdW-DF2": 128.4, "their_relaxing_in_the_gas_in_rev-vdW-DF2": -2.1, "the_D4_term_of_r²SCAN-D4": 74.6, "the_D4_term_of_PBE0-D4": 116.5}, "in_rev-vdW-DF2": {"mean_bonds_Å": {"measured": {"Ti–N": 1.983, "Ti–C": 2.3}, "relaxed_crystal": {"Ti–N": 1.998, "Ti–C": 2.314}, "gas": {"Ti–N": 1.995, "Ti–C": 2.313}}, "crystal": {"density_g_per_cm3": 1.21, "short_contacts_between_molecules_Å": {"C···H": 2.58, "H···H": 2.2, "C···C": 3.42}, "space_group": "P2_12_12_1", "hall_symbol": "P 2ac 2ab", "cell_Å_and_degrees": [10.317, 12.314, 15.189, 90.0, 90.0, 90.0], "fractional_sites": "Ti 0.0717 0.7564 0.3151; Si 0.3193 0.7396 0.2311; N 0.1563 0.7371 0.1978; C 0.1134 0.8549 0.0688; C 0.2098 0.6703 0.0474; C 0.9809 0.6872 0.0930; C 0.0851 0.8912 0.5279; C 0.0694 0.6356 0.5323; C 0.2682 0.9621 0.3684; C 0.2428 0.5408 0.3799; C 0.1160 0.7377 0.1041; C 0.4188 0.8581 0.1904; C 0.4211 0.6160 0.2055; C 0.9404 0.8915 0.2839; C 0.9046 0.6466 0.3162; C 0.8863 0.8435 0.3614; C 0.8710 0.7319 0.3767; C 0.1475 0.8173 0.4622; C 0.1413 0.7012 0.4653; C 0.2317 0.8476 0.3923; C 0.2227 0.6594 0.3980; C 0.2809 0.7494 0.3513; H 0.0833 0.8564 0.9990; H 0.2099 0.8928 0.0736; H 0.0448 0.9047 0.1070; H 0.2138 0.5855 0.0705; H 0.3088 0.7038 0.0489; H 0.1780 0.6702 0.9780; H 0.9561 0.6815 0.0225; H 0.9045 0.7359 0.1247; H 0.9790 0.6047 0.1210; H 0.1489 0.9014 0.5859; H 0.9929 0.8575 0.5523; H 0.0659 0.9724 0.5007; H 0.1359 0.6080 0.5848; H 0.9923 0.6831 0.5642; H 0.0247 0.5627 0.5031; H 0.2310 0.0200 0.4175; H 0.2301 0.9871 0.3037; H 0.3743 0.9713 0.3659; H 0.2276 0.5200 0.3103; H 0.3425 0.5157 0.3970; H 0.1758 0.4910 0.4191; H 0.4468 0.8460 0.1210; H 0.5094 0.8630 0.2290; H 0.3692 0.9368 0.1955; H 0.4691 0.6249 0.1410; H 0.4979 0.6085 0.2558; H 0.3661 0.5394 0.2046; H 0.9535 0.9794 0.2815; H 0.9155 0.8563 0.2195; H 0.8946 0.5629 0.3390; H 0.8804 0.6568 0.2464; H 0.8800 0.8952 0.4200; H 0.8549 0.7091 0.4454"}, "gas": {"Ti(C15H27NSi)(C4H6)": {"search": "The learned potential OrbMol-v2 relaxed 32 shaken starts, with any groups turned, and no other isomer tried. DFT relaxed the shape that it has in the crystal's start, and the potential's lowest. They ended within 0.3 kJ/mol.", "ligand_atoms_at_bonding_distance": "Ti has 9 C and 1 N", "dipole_D": 1.49, "structure_Å": "Ti -0.522 -0.451 -0.365; Si 1.572 1.230 0.624; N 0.743 0.995 -0.903; C 0.015 3.087 -1.988; C 2.412 2.377 -2.139; C 0.694 1.123 -3.396; C -2.933 -1.350 2.188; C -0.795 -3.578 1.455; C -1.500 1.469 2.175; C 1.997 -2.187 0.986; C 0.958 1.872 -2.081; C 1.444 2.947 1.403; C 3.419 0.825 0.648; C -2.368 0.292 -1.267; C -0.333 -1.954 -1.935; C -2.587 -1.120 -1.138; C -1.667 -2.135 -1.439; C -1.502 -1.098 1.825; C -0.539 -2.104 1.497; C -0.841 0.159 1.848; C 0.720 -1.471 1.320; C 0.559 -0.051 1.541; H 0.128 3.739 -2.870; H 0.239 3.684 -1.091; H -1.034 2.761 -1.926; H 3.117 1.533 -2.195; H 2.665 2.986 -1.257; H 2.562 3.010 -3.028; H 0.901 1.781 -4.254; H -0.351 0.792 -3.484; H 1.349 0.241 -3.474; H -3.043 -1.457 3.282; H -3.315 -2.275 1.732; H -3.590 -0.526 1.873; H -0.512 -4.050 2.413; H -1.857 -3.805 1.283; H -0.214 -4.075 0.663; H -2.578 1.337 2.344; H -1.383 2.209 1.370; H -1.068 1.905 3.092; H 2.488 -1.775 0.093; H 2.715 -2.112 1.820; H 1.814 -3.254 0.797; H 2.152 3.646 0.929; H 1.721 2.875 2.469; H 0.442 3.391 1.345; H 4.016 1.720 0.413; H 3.710 0.486 1.657; H 3.700 0.038 -0.065; H -3.148 0.966 -0.908; H -1.858 0.667 -2.163; H 0.299 -2.840 -2.027; H -0.157 -1.219 -2.729; H -3.434 -1.429 -0.518; H -1.906 -3.116 -1.018"}}}, "run_times": ["r²SCAN single point on a molecule, to choose its spin, in VASP, 2 runs (55 atoms): 77 to 182 s each on 16 vCPUs (AMD EPYC).", "rev-vdW-DF2 relaxation of a crystal and its cell in VASP (220 atoms): 1,861 s on 32 vCPUs (AMD EPYC).", "single points on a crystal, up to r²SCAN+rVV10, in VASP (220 atoms): 418 s on 32 vCPUs (Intel Xeon).", "single points on a crystal, up to PBE0, in VASP (220 atoms): 3,453 s on 32 vCPUs (AMD EPYC).", "rev-vdW-DF2 single point on a molecule in its crystal's shape, in VASP (55 atoms): 140 s on 16 vCPUs (Intel Xeon).", "a search of a molecule's shapes, with the learned potential OrbMol-v2 (55 atoms): 275 s on 8 vCPUs (AMD EPYC).", "rev-vdW-DF2 relaxation of a molecule in VASP, 2 runs (55 atoms): 1,246 to 1,504 s each on 16 vCPUs (Intel Xeon).", "single points on a molecule, up to r²SCAN+rVV10, in VASP (55 atoms): 399 s on 16 vCPUs (AMD EPYC).", "single points on a molecule, up to PBE0, in VASP (55 atoms): 269 s on 16 vCPUs (Intel Xeon)."]}